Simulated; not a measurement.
{"formula": "V2O5", "space_group": "Pmmn", "property": "core-level shift in X-ray photoemission", "of": {"line": "O 1s", "reference": "IrO₂, in space group 136"}, "method": {"name": "r²SCAN without spin–orbit coupling, with a core electron taken out of one atom in a supercell of 84 atoms, and the valence electrons relaxed (ΔSCF). Our own script subtracts the reference crystal's result", "program": "VASP 6.6.1, with our DFT code and pydefect 0.10.1 for a charged supercell's images", "known_error": "In our tests on 16 lines of oxides with a gap, 11 shifts were 0.4 to 1.5 eV above the measured ones, by 1.1 on average, and the others, which were Ti's and those of the narrow-gap Bi₂O₂Se, were up to 0.8 below them."}, "notes": ["The hole leaves the supercell charged. The screening part includes a correction of +0.39 eV for its periodic images, with the electrons' permittivity of 3.9 to 6.2 that our DFT code gives in r²SCAN.", "Counted from the valence band's top, as the known error's measurements of such crystals are too, a shift tells as much of that top as of the atom's charge. Counted from the Fermi level, as most spectra are, the line would lie higher by up to that top's real distance from the conduction band. The top is r²SCAN's, whose error differs between kinds of state, so a small shift between two crystals with unlike tops may be the functional's.", "The sites of O are numbered as the structure lists them, and a value without a site is the mean over its atoms.", "A positive shift is a higher binding energy than the reference's. The initial-state part is from the level's depth in the ground state, and the screening part is positive where the hole is screened less well than in the reference. Satellites, vibrations and surfaces are left out.", "The level's depth is from the crystal's own cell, and the screening part from two runs of the supercell with the same settings, with the hole and without. There the hole's atom is a species of its own, and the others may have softer PAW files.", "The reference was calculated at its measured structure.", "The remaining notes are on the crystal's structure and ground state.", "A real form can lie above another if it is made at high pressure or temperature. DFT can also misrank two forms, as r²SCAN puts rutile above anatase, and hcp Co above bcc.", "In our tests on thirteen oxides of pentavalent V, the gap in r²SCAN was from 13% narrower than the measured one to 30% wider, and more often wider."], "caution": "The crystal's structure or ground state is in some doubt; see the notes after the results.", "structure": {"origin_choice": 2, "cell": {"a": 3.535, "b": 11.564, "c": 4.222}, "sites": [["V", "4e", 0.25, 0.1018, 0.1118], ["O", "2a", 0.25, 0.25, 1.0064], ["O", "4e", 0.25, 0.1032, 0.4852], ["O", "4e", 0.25, 0.5687, 0.9962]], "relaxed_in": "r²SCAN+rVV10", "starting_structure": "a calculated one from the Materials Project"}, "values": {"binding_energy_from_the_valence_band_top_eV": 527.92, "binding_energy_shift_eV": -2.08, "initial_state_part_eV": -3.0, "screening_part_eV": 0.93, "binding_energy_from_the_valence_band_top_by_site_eV": {"O1": 527.8, "O2": 528.07, "O3": 527.84}, "binding_energy_shift_by_site_eV": {"O1": -2.2, "O2": -1.93, "O3": -2.16}, "initial_state_part_by_site_eV": {"O1": -3.1, "O2": -2.81, "O3": -3.15}, "screening_part_by_site_eV": {"O1": 0.9, "O2": 0.87, "O3": 0.99}, "counted_from": "the valence band's top", "reference_counted_from": "the Fermi level"}, "ground_state": {"method": "r²SCAN+rVV10", "program": "our DFT code", "energy_above_hull_meV_per_atom": 13, "magnetic_order": "none"}, "notes_on_the_results": {"notes": ["The remaining notes are on the crystal's structure and ground state.", "The crystal's relaxation moved far from the starting structure.", "The crystal lies 13 meV per atom above another structure of this formula, one from our own calculations in space group P4/n."]}, "run_times": {"this_property": ["Our DFT code, r²SCAN DFPT permittivity and Born charges with their ground state (14 atoms, 112 k-points, further k-points of its own for the field's response): 16 s on 16 vCPUs (AMD EPYC).", "pydefect, image-charge correction: 2 s on 4 vCPUs (AMD EPYC).", "Its runs, timed or not, include those on its reference."]}}